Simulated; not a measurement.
{"formula": "TlPu2O2", "space_group": "I4/mmm", "property": "band gap", "method": {"name": "HSE06, without phonons or spin–orbit coupling", "program": "dft", "known_error": "In our tests HSE06 left no gap in two magnets that are measured to have one of about 1 eV or more."}, "notes": ["The calculation keeps the crystal's symmetry, so it could miss a gap that needs orbitals or charges to order, or atoms to pair.", "The remaining notes are on the crystal's structure and ground state.", "A partly filled 5f shell has several states in r²SCAN, and a calculation can end in one that is up to 0.1 eV per atom above the lowest, with another gap and another ranking of the magnetic orders. In our tests, r²SCAN's volumes for metals with moments on plutonium ran from 6% too small to 10% too large.", "The ground state's moments on plutonium are the spins alone, without the orbital moments that spin–orbit coupling brings. The real moments on plutonium, and their order, may be quite different, and in many such metals they vanish.", "DFT can miss strong correlation in the 5f bands of plutonium, so the real states at the Fermi level may be quite different.", "Without a U, r²SCAN can turn an insulating oxide or halide with moments into a metal.", "r²SCAN can give a metal moments that are too large, or that the real one lacks, and can choose the wrong order."], "caution": "The crystal's structure or ground state is in some doubt; see the notes after the results.", "structure": {"cell": {"a": 3.938, "c": 13.38}, "sites": [["Tl", "2a", 0, 0, 0], ["Pu", "4e", 0, 0, 0.3398], ["O", "4d", 0, 0.5, 0.25]], "relaxed_in": "r²SCAN", "starting_structure": "a guess, made by putting other elements into another crystal's structure, and relaxing or resizing it with learned potentials"}, "values": {"band_gap_eV": 0.0}, "ground_state": {"method": "r²SCAN", "program": "dft", "energy_above_hull_meV_per_atom": 11, "band_gap_eV": 0.0, "band_gap_with_spin_orbit_eV": 0.0, "magnetic_order": "antiferromagnetic", "kind_of_order_is_decided_in_this_method": false}, "notes_on_the_results": {"notes": ["The remaining notes are on the crystal's structure and ground state.", "The magnetic order is undecided, since the lowest states are too close to rank with confidence.", "In its magnetic order, a distortion strains the crystal by up to 0.4% and shifts atoms by up to 0.02 Å, which is averaged out in the structure that is given."]}, "run_times": {"this_property": ["HSE06 single point with band energies, 2 runs (10 atoms, 80 k-points, bands at 13 k-points, spin-polarised): 16 to 26 min each on 16 vCPUs (AMD EPYC).", "PBEsol+U single point, 3 runs (10 atoms, 16 k-points, spin-polarised): 10 to 25 s each on 4 vCPUs (AMD EPYC), summing to 50 s.", "PBEsol+U search for the lowest filling of the orbitals (10 atoms, 16 k-points, spin-polarised, light settings): 2.2 min on 4 vCPUs (AMD EPYC).", "HSE06 single point with band energies, with its SCF unconverged, 2 runs (10 atoms, 80 k-points, bands at 13 k-points, spin-polarised): 79 s to 2.9 min each on 16 vCPUs.", "Together these used 12 vCPU-hours."]}}